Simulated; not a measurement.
{"formula": "In2Te2Se", "space_group": "Cc", "property": "point defect", "of": {"defect": "Se on Te's site", "site": ["Te", "4a", 0.1494, 0.2773, 0.9034]}, "method": {"name": "r²SCAN+rVV10 supercell at one k-point, searched from several starting structures in PBEsol, corrected for its size, and set against HSE06's band edges", "program": "VASP 6.6.1, with our DFT code for the band edges and the permittivity, and pydefect 0.10.1 for the correction", "known_error": "This sort of defect wasn't checked systematically, but donors' levels deeper than 0.1 eV were 0.4 eV from measured ones on average, and anion vacancies' 0.6 eV; formation energies were 0.5 eV off for Schottky and Frenkel pairs, nearly all in halides, and a like calculation of neutral oxygen vacancies was 0.8 eV off."}, "notes": ["Charges from +2 to −2 were calculated, in a supercell of 50 atoms whose images lie 12.2 Å apart. There, at one mean-value k-point, away from Γ, VASP relaxed 18 defect structures with PBEsol, and then, with r²SCAN+rVV10, the best at each charge that the defect held. A relaxation stops, often at its first step in the second functional, once it is predicted to gain under 4 meV more in the first or 8 meV in the second, and that gain is counted. One that runs out of steps may have up to 50 meV left. The size correction (after Kumagai and Oba) uses a static permittivity of 10.8 to 15.1 by axis. Of two sites it is on the one that is lowest at a charge of 0, by 0.01 eV in PBEsol. Its other charges were started only there, and on another site its levels may differ.", "An electron that might trap itself beside it wasn't sought. Only the nearest neighbours are listed, so longer bonds may be left out.", "The remaining notes are on the crystal's structure and ground state.", "The gap in r²SCAN+rVV10 is typically 20 to 30% too narrow, by our tests.", "With spin–orbit coupling a gap in r²SCAN+rVV10 is usually too narrow, so it needn't be nearer the real one than the gap without."], "structure": {"cell": {"a": 7.445, "b": 12.829, "c": 7.536, "beta": 109.44}, "sites": [["In", "4a", 0, 0.0895, 0], ["In", "4a", 0.046, 0.2575, 0.5094], ["Te", "4a", 0.1494, 0.2773, 0.9034], ["Te", "4a", 0.1939, 0.076, 0.3937], ["Se", "4a", 0.1397, 0.4185, 0.3629]], "relaxed_in": "r²SCAN+rVV10", "starting_structure": "a calculated one, made by putting other elements into a structure from the Materials Project or the Crystallography Open Database and relaxing it with the learned potential PET-OMat"}, "values": {"host_band_gap_eV": 1.69, "stable_charges": [0], "transition_levels": [], "formation_energy_with_fermi_level_at_valence_band_top_eV": {"+2": 0.96, "0": 0.04}, "formation_energy_with_fermi_level_in_mid_gap_eV": 0.04, "growth_for_these_energies": {"favours_the_defect": "most", "chemical_potentials_from_elements_at_0_K_eV": {"Se": -0.42, "Te": 0.0}, "in_equilibrium_with": ["the phases into which the crystal would decompose, in its place", "solid In₂Te₃ from our own calculations", "solid In₂Se₃ (structure by analogy)"]}}, "ground_state": {"method": "r²SCAN+rVV10", "program": "our DFT code", "energy_above_hull_meV_per_atom": 11, "magnetic_order": "none"}, "notes_on_the_results": {"notes": ["Aligned by the mean electrostatic potential, HSE06's valence-band top lies 0.24 eV below r²SCAN+rVV10's, and its conduction-band bottom 0.16 eV above r²SCAN+rVV10's, whose gap is 1.28 eV with the supercell's settings. These values leave out spin–orbit coupling, which narrows the ground state's gap by 0.17 eV. Unless it is said below, a deep level stays put while those edges move, so its depth changes by that edge's shift.", "The defect is neutral at every Fermi level, with no level in the gap. No positive state was found to be stable in the gap (though the crossing (+2/0) lies only 0.46 eV inside the valence band).", "At a charge of 0, it has 3 In at 2.66 Å, where Te had 3 In at 2.82 to 2.85 Å.", "These energies put the crystal 11 meV per atom above its competing phases of other formulas, which is within the functional's error, so it is taken as level with them, which narrows the chemical potentials' range or fixes them."]}, "run_times": {"this_property": ["Our DFT code, r²SCAN single point, 2 runs (10 atoms): 18 s (3×3×3 k-mesh) and 29 s (5×5×5 k-mesh) on 4 vCPUs.", "Our DFT code, r²SCAN single point with band energies, 3 runs (10 atoms): from 8 s (3×3×3 k-mesh, bands at 5 k-points) to 52 s (3×3×3 k-mesh, bands at 76 k-points) on 4 vCPUs, summing to 79 s.", "Our DFT code, HSE06 single point with band energies (10 atoms, 60 k-points, bands at 3 k-points): 2.7 min on 32 vCPUs (Intel Xeon).", "Our DFT code, r²SCAN DFPT Γ-point phonons, permittivity and Born charges with their ground state (10 atoms, 84 k-points, 135-point k-mesh for the density and further k-points of its own for the field's response): 7.0 min on 4 vCPUs (AMD EPYC).", "pydefect, finite-size charge corrections, 14 runs: 2 to 4 s each on 4 vCPUs (AMD EPYC), summing to 37 s.", "Its runs, timed or not, include those on the perfect crystal, and any on an element, but not those behind its hull of competing phases."]}}